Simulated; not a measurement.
{"formula": "LuNiSb", "space_group": "F-43m", "property": "Seebeck coefficient against doping and temperature", "of": {"carriers": "holes"}, "method": {"name": "Boltzmann equation at a constant relaxation time, on HSE06's bands with spin–orbit coupling, as our own script fitted them to its levels and r²SCAN's", "program": "The DFT code and BoltzTraP2 26.3.1", "known_error": "In our tests on 16 doped crystals with gaps under 1 eV in r²SCAN, it missed 66 measured coefficients by 20 μV/K in the median, and nine in ten by under 70."}, "notes": ["BoltzTraP2 interpolated the bands from 179 k-points that symmetry leaves distinct, and misses further points near the edges by about 2 meV.", "In an intermetallic compound of a transition metal, HSE06 can make the gap far too wide.", "The undoped values hang on the gap, and the coefficient above all on the assumption that electrons and holes have the same relaxation time. At 300 K they hold only for a perfect crystal, since a real one's defects can outnumber so few carriers.", "Each mass is that of one parabolic band with as many holes and the same conductivity or Seebeck coefficient. Those are of the holes alone, and count the undoped crystal's own among them.", "While one sign of carrier conducts, the coefficient depends on how the relaxation time changes with energy, and not on its length. The second set of values has scattering in proportion to the density of states, which in doped crystals missed measurements by more, nearly always falling short, and sometimes had the wrong sign.", "Doping only moves the Fermi level in the static crystal's bands, which is crude at 10²¹ per cm³. Phonon drag and polarons are left out, and whether the crystal can be so doped or so heated isn't calculated."], "caution": "Some of these results are doubtful; see the notes after them.", "values": {"net_doping_per_cm3": [1e+18, 1e+19, 1e+20, 1e+21], "seebeck_coefficient_microvolt_per_K": {"300 K": [396, 214, 83, null], "600 K": [85, 255, 148, 45], "900 K": [27, 95, 184, 67]}, "seebeck_coefficient_with_scattering_by_density_of_states_microvolt_per_K": {"300 K": [331, 151, 45, null], "600 K": [254, 228, 92, 12], "900 K": [174, 184, 128, 21]}, "conductivity_over_relaxation_time_1e18_per_ohm_m_s": {"300 K": [0.1, 0.97, 8.8, null], "600 K": [0.54, 1.1, 8.7, 70], "900 K": [2.5, 2.7, 8.7, 69]}, "undoped_seebeck_coefficient_microvolt_per_K": {"300 K": 100, "600 K": 35, "900 K": 18}, "undoped_seebeck_coefficient_with_scattering_by_density_of_states_microvolt_per_K": {"300 K": 477, "600 K": 247, "900 K": 172}, "undoped_conductivity_over_relaxation_time_1e18_per_ohm_m_s": {"300 K": 0.01, "600 K": 0.52, "900 K": 2.5}, "undoped_carriers_of_each_sign_per_cm3": {"300 K": 6.3e+16, "600 K": 3.5e+18, "900 K": 1.7e+19}, "fermi_level_below_the_valence_band_top_eV": {"300 K": [-0.05, 0.02, 0.14, null], "600 K": [-0.1, -0.04, 0.12, 0.49], "900 K": [-0.08, -0.06, 0.09, 0.48]}, "conductivity_mass_in_electron_masses": {"300 K": [0.28, 0.29, 0.32, null], "600 K": [0.31, 0.31, 0.32, 0.4], "900 K": [0.32, 0.33, 0.33, 0.41]}, "seebeck_mass_in_electron_masses": {"300 K": [0.48, 0.5, 0.63, null], "600 K": [0.58, 0.58, 0.65, 0.76], "900 K": [0.64, 0.64, 0.67, 0.77]}, "highest_power_factor_over_relaxation_time_1e10_W_per_m_K2_s": {"300 K": 6.2, "600 K": 20, "900 K": 37}, "doping_at_that_power_factor_per_cm3": {"300 K": 1e+20, "600 K": 2e+20, "900 K": 3e+20}, "seebeck_coefficient_at_that_power_factor_microvolt_per_K": {"300 K": 70, "600 K": 113, "900 K": 123}, "with_a_coefficient_of_at_least_100_microvolt_per_K": {"highest_power_factor_over_relaxation_time_1e10_W_per_m_K2_s": {"300 K": 5.9}, "doping_at_that_power_factor_per_cm3": {"300 K": 7e+19}, "seebeck_coefficient_at_that_power_factor_microvolt_per_K": {"300 K": 100}}, "gap_of_these_bands_eV": 0.31}, "structure": {"cell": {"a": 6.225}, "sites": [["Lu", "4a", 0, 0, 0], ["Ni", "4c", 0.25, 0.25, 0.25], ["Sb", "4b", 0.5, 0.5, 0.5]], "relaxed_in": "r²SCAN", "starting_structure": "a measured one from the Crystallography Open Database"}, "ground_state": {"method": "r²SCAN", "program": "dft", "energy_above_hull_meV_per_atom": 0, "magnetic_order": "none"}, "notes_on_the_results": {"notes": ["The bands are r²SCAN's, corrected by a fit to HSE06's own levels at 52 k-points. Near the edges the fit misses a point that is left out of it by about 6 meV, on average.", "The bands have a gap of 0.31 eV, against a gap of 0.30 eV in r²SCAN with spin–orbit coupling.", "Within 0.3 eV of their top, the valence bands have maxima at Γ (one valley, shared by 2 bands) and at Γ (one valley, 0.15 eV lower).", "The undoped crystal's own electrons and holes change the coefficient by 10 μV/K or more up to 10¹⁹ per cm³ at 600 K and up to 10²⁰ at 900 K, and the second set's often at heavier doping and lower temperature too. Those values hang on the gap, and on giving electrons and holes the same relaxation time.", "A null Seebeck coefficient at one doping is where the Fermi level would lie over 0.5 eV beyond the gap, which wasn't calculated.", "The highest power factor is sought among the dopings of 10¹⁷ to 10²¹ per cm³ that give the coefficient the carriers' own sign, and leave the Fermi level within 0.5 eV of the gap. At 300 K its coefficient is under 100 μV/K in size, so the carriers' own conduction of heat would leave a poor thermoelectric.", "The remaining notes are on the crystal's structure and ground state.", "Without spin–orbit coupling, a narrow gap in r²SCAN of a compound of Sb, Te, Hg or Tl can be too wide as well as too narrow."]}, "run_times": {"this_property": ["r²SCAN+SOC single point with band energies, 5 runs (3 atoms, 7×7×7 k-mesh): from 10 s (bands at 10 k-points) to 44 s (bands at 91 k-points) on 4 vCPUs (Intel Xeon), summing to 1.8 min.", "Gaussian-process model of a hybrid's correction to the bands, 3 runs: 2 s each on 4 vCPUs (AMD EPYC), summing to 6 s.", "HSE06+SOC single point with band energies, 2 runs (3 atoms, 5×5×5 k-mesh, light settings): 41 s (bands at 23 k-points) and 57 s (bands at 19 k-points) on 16 vCPUs.", "BoltzTraP2, band interpolation and Boltzmann transport (3 atoms, 8 bands, 179 irreducible k-points): 30 s on 4 vCPUs (AMD EPYC).", "BoltzTraP2, band interpolation and search for valleys (3 atoms, 8 bands, 179 irreducible k-points): 47 s on 4 vCPUs (AMD EPYC).", "Together these used 39 vCPU-minutes."]}}